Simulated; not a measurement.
{"formula": "MgMoN2", "space_group": "P6_3/mmc", "property": "point defect", "of": {"defect": "interstitial Mo"}, "method": {"name": "HSE06 supercell at one k-point, with the atoms held where r²SCAN left them after a search in PBEsol, and corrected for its size", "program": "VASP 6.6.1, with our DFT code for the band gap and the permittivities, and pydefect 0.10.1 for the correction", "known_error": "This sort of defect wasn't checked systematically, but donors' levels deeper than 0.1 eV were 0.3 eV from measured ones on average, and anion vacancies' 0.5 eV."}, "notes": ["Charges from +4 to −2 were calculated, in a supercell of 96 atoms whose images lie 10.1 Å apart. There, at one mean-value k-point, away from Γ, VASP relaxed 16 defect structures with PBEsol, and then, with r²SCAN, the best at each charge that the defect held. A relaxation stops, often at its first step in the second functional, once it is predicted to gain under 4 meV more in the first or 8 meV in the second, and that gain is counted. One that runs out of steps may have up to 50 meV left. The size correction (after Kumagai and Oba) uses a static permittivity of 11.0 to 17.3 by axis.", "Each charge's spin was chosen in PBEsol, at a k-point that splits degenerate levels, so a higher one may be the true one. Only its likeliest places were calculated, so a lower one may have been missed. Only the nearest neighbours are listed, so longer bonds may be left out."], "caution": "Some of these results are doubtful; see the notes after them.", "structure": {"cell": {"a": 2.909, "c": 10.527}, "sites": [["Mg", "2a", 0, 0, 0], ["Mo", "2c", "1/3", "2/3", 0.25], ["N", "4f", "1/3", "2/3", 0.6275]], "relaxed_in": "r²SCAN", "starting_structure": "a measured one from the Crystallography Open Database"}, "values": {"host_band_gap_eV": 1.24, "stable_charges": null, "transition_levels": [{"charges": "+3/+1", "above_valence_band_eV": null, "below_conduction_band_eV": null}, {"charges": "+1/0", "above_valence_band_eV": 0.67, "below_conduction_band_eV": 0.57}]}, "ground_state": {"method": "r²SCAN", "program": "our DFT code", "energy_above_hull_meV_per_atom": 0, "magnetic_order": "none"}, "notes_on_the_results": {"notes": ["VASP then ran HSE06 on five of the defect's structures and on the perfect cell, with the atoms held. Those are the states that were stable in r²SCAN or might become so, and the hybrid hasn't tested any other charge. The valence-band top is the perfect cell's highest level, moved by r²SCAN's step from its k-point to the true top, and the gap of 1.2 eV is HSE06's by our DFT code.", "The study in r²SCAN has these doubts. The closed shell at a charge of +2 came out unstable beside a stable open one, from whose structure it wasn't started. So a lower form or spin of it may have been missed, and its energy and levels aren't settled. That charge may be the lowest in mid-gap, so the energy there isn't settled. The hybrid ran only on its structures, so a level beside a charge of +2 isn't settled here either.", "As the Fermi level rises through the gap, the defect's charge seems to go from +3 to +1, then 0. (+3/+1) isn't settled, and came out 0.25 eV above the valence-band top and 0.99 eV below the conduction-band bottom. It takes more than one electron at once (negative U), and there the charge +2 lies 0.48 eV higher. (+1/0) lies 0.67 eV above the valence-band top and 0.57 eV below the conduction-band bottom. No negative state was found to be stable in the gap (though the crossing (0/−1) lies only 0.19 eV inside the conduction band).", "Counting from the valence-band top, the study from r²SCAN's energies, in the same gap, has (+3/+1) at 0.28 eV; (+1/0) at 0.65 eV. Not all of that study's levels are settled.", "At a charge of +3, with one unpaired electron and 69% of the atoms' spin on one Mo, it has 3 N at 1.92 to 2.00 Å and 1 Mg at 2.28 Å, and one Mg atom has moved 1.6 Å away from it. At a charge of +1, with one unpaired electron and 54% of the atoms' spin on one Mo, it has 3 N at 1.76 to 2.11 Å. At a charge of 0, it has 4 N at 1.77 to 2.15 Å.", "Where Mo has a partly filled d or f shell, its levels are less sure, since its structures and spins are r²SCAN's, and a hybrid too can misplace such a shell. That near the valence-band top, and at so high a charge, (+3/+1) may not lie in the gap at all, given the error of the correction for the cell's size.", "The remaining notes are on the crystal's structure and ground state.", "At its size, the gap in r²SCAN is typically 20 to 40% too narrow, by our tests, and can be under half the real one."]}, "run_times": {"this_property": ["Our DFT code, r²SCAN single point (8 atoms, 192 k-points): 4 s on 4 vCPUs (AMD EPYC).", "Our DFT code, HSE06 single point with band energies (8 atoms, 243 k-points, bands at 1 k-point): 13 s on 16 vCPUs (AMD EPYC).", "Our DFT code, HSE06 single point (8 atoms, 243 k-points): 11 s on 16 vCPUs (AMD EPYC).", "Our DFT code, r²SCAN single point with band energies (8 atoms, 300 k-points, bands at 4 k-points): 5 s on 4 vCPUs (AMD EPYC).", "Our DFT code, r²SCAN DFPT Γ-point phonons, permittivity and Born charges with their ground state (8 atoms, 243 k-points, 243-point k-mesh for the density and further k-points of its own for the field's response): 12 s on 16 vCPUs (AMD EPYC).", "pydefect, finite-size charge corrections, 23 runs: 2 to 3 s each on 4 vCPUs, summing to 53 s.", "Its runs, timed or not, include those on the perfect crystal, and the semilocal search for the defect's structures."]}}